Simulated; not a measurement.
{"formula": "HfTe2", "space_group": "P6_3mc", "property": "electric field gradients and quadrupole couplings", "method": {"name": "r²SCAN+rVV10", "program": "dft", "known_error": "In our tests on 74 crystals, 83 quadrupole couplings of various elements lay typically 10% from the measured ones, and within 25% four times in five, though small ones can be far off."}, "notes": ["The gradients are for atoms at rest. Vzz is the tensor's principal value of largest size. A coupling is the size of eQVzz/h, for the isotope's tabulated quadrupole moment Q (Stone, IAEA, INDC(NDS)-0833, 2021). A site's number counts its element's sites in the structure's order.", "Spin–orbit coupling is left out, which can move the gradients at and beside Hf and Te. In our tests it moved some heavy elements' by next to nothing, and Bi's in Bi₂Se₃ by over half."], "caution": "Some of these results are doubtful; see the notes after them.", "values": {"sites": {"Hf": {"Vzz_1e21_V_per_m2": -10.1, "asymmetry": 0.0, "Vzz_axis": "along c", "isotope": "177Hf", "quadrupole_coupling_size_MHz": 819, "highest_NQR_line_MHz": 176}, "Te1": {"Vzz_1e21_V_per_m2": -3.05, "asymmetry": 0.01}, "Te2": {"Vzz_1e21_V_per_m2": -3.14, "asymmetry": 0.01}}}, "structure": {"cell": {"a": 3.977, "c": 13.742}, "sites": [["Hf", "2b", "1/3", "2/3", 0], ["Te", "2a", 0, 0, 0.1273], ["Te", "2b", "1/3", "2/3", 0.3734]], "relaxed_in": "r²SCAN+rVV10", "starting_structure": "a calculated one from the Open Quantum Materials Database"}, "ground_state": {"method": "r²SCAN+rVV10", "program": "dft", "energy_above_hull_meV_per_atom": 7, "magnetic_order": "none"}, "notes_on_the_results": {"notes": ["At Te1 and Te2, a coarser mesh of k-points may change the gradient by up to a quarter, or by 0.04 × 10²¹ V/m² where it is small.", "The remaining notes are on the crystal's structure and ground state.", "The crystal's relaxation began in space group Cmc2_1 with 6 atoms in the primitive cell, and ended within 0.03 Å of the higher symmetry of space group P6_3mc.", "The crystal lies 7 meV per atom above another structure of this formula, one from the Materials Project in space group P-3m1.", "The ground state's bands, in r²SCAN+rVV10, touch or overlap only slightly, and that functional can close a real gap.", "Spin–orbit coupling takes the ground state's density of states at the Fermi level from 0.14 to 0.22 per eV per atom."]}, "run_times": {"this_property": ["r²SCAN+rVV10 single point with electric field gradients, 2 runs (6 atoms): 21 s (1,024 k-points) and 35 s (2,160 k-points) on 16 vCPUs (AMD EPYC)."]}}